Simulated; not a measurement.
{"subject": "Segregation of Ru in place of Al to the coincidence interface of RuAl(110) with N-terminated TiN(111)", "series": ["Guests in place of Al at the coincidence interface of RuAl(110) with N-terminated TiN(111), in which the guest changes", "Ru in place of Al at the interfaces of RuAl (CsCl type), in which the other material or the faces that meet changes"], "method": "Plane-wave PAW r²SCAN, at a cutoff of 510 eV, with no spin–orbit coupling, zero-point energy or entropy. The periodic cell has 303 sites and one guest for every 1.64 nm² of the interface, 8.9 Å from its images. Its size is fixed, and its second interface, whose atoms are held, is 12.1 Å away across the RuAl. The learned potential PET-MAD proposed forms at the interface from 103 starts. r²SCAN relaxed 10 of those forms, mostly the likeliest to be lowest. The perfect crystal, in a cell of 128 sites, was searched likewise. A guest beside a vacancy wasn't tried, and a large one may lie lower there. Nor was it tried on the sites of the TiN or inside that, where it may lie lower. Relaxations ran to 0.015 eV/Å, looser than the program's default, on 3 k-points with a Gaussian smearing of 0.25 eV. Each energy is a single point on 18 k-points, at a smearing of 0.15 eV, with a search for lower electronic states, extrapolated to no smearing. In those the program solves a few k-points and interpolates to the rest, which isn't its default, and the search's trials take a coarser mesh. The other cells' meshes are about as dense. The other methods are such single points on r²SCAN's lowest structures, scaled to their own volume of RuAl: PBEsol (480 eV, lengths × 0.9975) and RPBE (480 eV, lengths × 1.0131). Neighbours are an element's atoms up to 1.25 times as far as its nearest. A segregation energy is a form's energy less that of the guest's lowest form in the perfect crystal, so a negative one means that the interface binds it. Whether the guest would dissolve or precipitate isn't tested.", "known_errors": "In our tests on 6 cases at interfaces, twice the area moved the lowest segregation energy by 0.04 eV on average (8% of the mean size, and at most 0.11 eV), and the change in the work of separation by 0.07 eV on average (8% of the mean size, and at most 0.18 eV). Harder searches on other potentials found a form over 0.05 eV lower, in the bulk or at the interface, in none of 20 random cases, and on the faces in 4 of 20. None of those tests had a compound wire or SiO2. ", "lab_check": "Too few measurements could be compared to pass or fail our segregation energies at interfaces. Against the only one, a loosely measured enthalpy at Al's interface with Al₂O₃, r²SCAN bound the guest too weakly, by 57% of the measured size.", "clean_interface": {"method": "r²SCAN", "surface_cells_of_wire_and_partner": [13, 21], "angle_between_their_shortest_lattice_vectors_deg": 11.3, "wire_strain_percent": 0, "partner_principal_strains_percent": [1.7, -1.2], "wire_thickness_A": 12.1, "partner_thickness_A": 8.9, "wire_atoms_in_a_full_layer": 26, "wire_atoms_added_at_the_interface": 0, "wires_outer_layers": [{"atoms": 26, "spacing_from_the_partners_first_layer_A": 1.68}], "pairs_across_the_interface": {"Al-N": {"shortest_A": 1.88, "within_2.3_A": {"pairs_per_nm2": 9.2, "mean_A": 2.01}}, "Al-Ti": {"shortest_A": 2.77, "within_3.37_A": {"pairs_per_nm2": 12.8, "mean_A": 3.13}}, "Ru-N": {"shortest_A": 1.94, "within_2.6_A": {"pairs_per_nm2": 14.1, "mean_A": 2.15}}, "Ru-Ti": {"shortest_A": 2.65, "within_3.67_A": {"pairs_per_nm2": 20.2, "mean_A": 3.22}}}, "work_of_separation_J_m2": 2.64, "work_of_parting_one_layer_within_the_wire_J_m2": 4.56, "found_by": "learned potentials' searches over translations and the number of the wire's formula units, with the lowest forms relaxed in r²SCAN. The orientation and termination were chosen, and the interface was kept sharp."}, "in_the_perfect_crystal": [{"form": "in place of Al", "r²SCAN": {"site_without_the_guest": {"neighbours": "8 Ru at a mean 2.58 Å and 6 Al at a mean 2.98 Å", "Voronoi_volume_A3": 13.3}, "guest_to_neighbours_A": {"Ru": [2.59, 2.59, 2.59, 2.59, 2.59, 2.59, 2.6, 2.6], "Al": [2.99, 2.99, 2.99, 2.99, 2.99, 2.99]}, "guest_Voronoi_volume_A3": 13.4, "largest_move_of_the_host_A": 0.03, "guest_Bader_charge_e": 0.07, "guest_Hirshfeld_moment_muB": 1.43}, "PBEsol": {"guest_Hirshfeld_moment_muB": 1.18}, "RPBE": {"guest_Hirshfeld_moment_muB": 1.31}}], "at_the_interface": [{"form": "in place of Al, 3.0 Å from the plane", "such_places_per_nm2": 0.61, "r²SCAN": {"site_without_the_guest": {"neighbours": "8 Ru at a mean 2.59 Å and 6 Al at a mean 2.98 Å", "Voronoi_volume_A3": 13.3}, "guest_to_neighbours_A": {"Ru": [2.56, 2.58, 2.59, 2.59, 2.61, 2.61, 2.63, 2.64], "Al": [2.89, 2.97, 2.97, 2.99, 3.01, 3.07]}, "guest_Voronoi_volume_A3": 13.5, "largest_move_of_the_host_A": 0.05, "guest_Bader_charge_e": 0.05, "guest_Hirshfeld_moment_muB": 1.4, "segregation_energy_eV": -0.12}, "PBEsol": {"guest_Hirshfeld_moment_muB": 1.11}, "RPBE": {"guest_Hirshfeld_moment_muB": 1.25}}, {"form": "in place of Al, 3.0 Å from the plane", "such_places_per_nm2": 0.61, "r²SCAN": {"site_without_the_guest": {"neighbours": "8 Ru at a mean 2.59 Å and 6 Al at a mean 2.99 Å", "Voronoi_volume_A3": 13.3}, "guest_to_neighbours_A": {"Ru": [2.55, 2.58, 2.59, 2.59, 2.61, 2.61, 2.63, 2.68], "Al": [2.93, 2.98, 2.99, 3.01, 3.02, 3.03]}, "guest_Voronoi_volume_A3": 13.5, "largest_move_of_the_host_A": 0.07, "guest_Bader_charge_e": 0.05, "guest_Hirshfeld_moment_muB": 1.42, "segregation_energy_eV": 0.0}}, {"form": "in place of Al, 3.0 Å from the plane", "such_places_per_nm2": 0.61, "r²SCAN": {"site_without_the_guest": {"neighbours": "8 Ru at a mean 2.60 Å and 6 Al at a mean 2.96 Å", "Voronoi_volume_A3": 13.4}, "guest_to_neighbours_A": {"Ru": [2.56, 2.59, 2.59, 2.59, 2.6, 2.61, 2.61, 2.73], "Al": [2.92, 2.96, 2.97, 2.97, 2.99, 3.01]}, "guest_Voronoi_volume_A3": 13.5, "largest_move_of_the_host_A": 0.07, "guest_Bader_charge_e": 0.03, "guest_Hirshfeld_moment_muB": 1.4, "segregation_energy_eV": 0.01}}, {"form": "in place of Al, 2.9 Å from the plane (the roomiest site)", "such_places_per_nm2": 0.61, "r²SCAN": {"site_without_the_guest": {"neighbours": "8 Ru at a mean 2.61 Å and 6 Al at a mean 2.97 Å", "Voronoi_volume_A3": 13.5}, "guest_to_neighbours_A": {"Ru": [2.56, 2.58, 2.58, 2.58, 2.59, 2.59, 2.68, 2.78], "Al": [2.89, 2.99, 2.99, 2.99, 3.01, 3.02]}, "guest_Voronoi_volume_A3": 13.6, "largest_move_of_the_host_A": 0.08, "guest_Bader_charge_e": 0.02, "guest_Hirshfeld_moment_muB": 1.4, "segregation_energy_eV": 0.08}}, {"form": "in place of Al, 0.9 Å from the plane", "such_places_per_nm2": 0.61, "r²SCAN": {"site_without_the_guest": {"neighbours": "1 N at a mean 1.88 Å and 6 Ru at a mean 2.58 Å", "Voronoi_volume_A3": 12.6}, "guest_to_neighbours_A": {"N": [1.96], "Ru": [2.54, 2.55, 2.55, 2.57, 2.58, 2.61]}, "guest_Voronoi_volume_A3": 12.7, "largest_move_of_the_host_A": 0.08, "guest_Bader_charge_e": 0.26, "guest_Hirshfeld_moment_muB": 1.13, "segregation_energy_eV": 0.24}}, {"form": "in place of Al, 0.7 Å from the plane", "such_places_per_nm2": 0.61, "r²SCAN": {"site_without_the_guest": {"neighbours": "2 N at a mean 2.12 Å, 6 Ru at a mean 2.61 Å and 3 Ti at a mean 3.29 Å", "Voronoi_volume_A3": 12.4}, "guest_to_neighbours_A": {"N": [2.09, 2.09], "Ru": [2.61, 2.62, 2.62, 2.64, 2.66, 2.66], "Ti": [2.8, 3.44]}, "guest_Voronoi_volume_A3": 12.4, "largest_move_of_the_host_A": 0.08, "guest_Bader_charge_e": 0.43, "guest_Hirshfeld_moment_muB": 0.88, "segregation_energy_eV": 0.3}}, {"form": "in place of Al, 0.8 Å from the plane (the tightest site)", "such_places_per_nm2": 0.61, "r²SCAN": {"site_without_the_guest": {"neighbours": "3 N at a mean 2.30 Å, 6 Ru at a mean 2.60 Å, 1 Ti at a mean 2.77 Å and 4 Al at a mean 2.99 Å", "Voronoi_volume_A3": 11.9}, "guest_to_neighbours_A": {"N": [2.02, 2.11, 2.43], "Ru": [2.57, 2.62, 2.63, 2.65, 2.65, 2.65], "Ti": [2.66]}, "guest_Voronoi_volume_A3": 11.7, "largest_move_of_the_host_A": 0.08, "guest_Bader_charge_e": 0.44, "guest_Hirshfeld_moment_muB": 0.0, "segregation_energy_eV": 0.33}}], "lowest_form": {"segregation_energy_eV": {"r²SCAN": -0.12, "PBEsol": -0.18, "RPBE": -0.15}, "agreement": "The methods agree on the sign. In r²SCAN, PBEsol and RPBE the interface binds the guest. They span 0.06 eV, or 33% of the largest."}, "cohesion": {"method": "The cell is parted between its two materials by 13 Å of vacuum, with a dipole correction, and relaxed. The change in the work of separation is the guest's energy on the faces less that in its lowest form at the interface (Rice and Wang's measure), so a positive one strengthens it and a negative one embrittles it. This is ideal brittle parting, with no plasticity, and it matters only as far as the guest gathers there. r²SCAN relaxed 2 of the potential's forms on the faces. The two materials stay joined at the cell's second interface.", "lab_check": "This sort missed its lab check, of the sign of a guest's effect on adhesion. With the guest in the lowest form that counted on either face, r²SCAN (in some cases r²SCAN+rVV10) had the right sign in 12 of 13 cases where it lowers a measured adhesion, and in 6 of 11 where it raises one (3 of 11 before we found values on oxides' faces unsound, and stopped counting them). With the guest kept on the wire's face those were 9 of 13 and 9 of 11. Most of the measurements are loose, and a bare face can be far more reactive than a real one.", "doubts": ["Some of these results are doubtful; see the notes after them."], "with_the_guest_on_the_face_of_the_wire": {"form": "in place of Al, 2.0 Å beneath the outermost plane of the face of RuAl", "r²SCAN": {"site_without_the_guest": {"neighbours": "8 Ru at a mean 2.58 Å and 6 Al at a mean 2.97 Å", "Voronoi_volume_A3": 13.2}, "guest_to_neighbours_A": {"Ru": [2.57, 2.58, 2.59, 2.59, 2.6, 2.6, 2.63, 2.63], "Al": [2.92, 2.92, 2.99, 2.99, 3.02, 3.03]}, "guest_Voronoi_volume_A3": 13.4, "largest_move_of_the_host_A": 0.06, "guest_Bader_charge_e": 0.09, "guest_Hirshfeld_moment_muB": 1.4, "change_in_work_function_eV": -0.01, "segregation_energy_eV": -0.09}, "PBEsol": {"guest_Hirshfeld_moment_muB": 1.19}, "RPBE": {"guest_Hirshfeld_moment_muB": 1.29}, "change_in_work_of_separation_eV_per_guest": {"r²SCAN": 0.03, "PBEsol": 0.1, "RPBE": 0.08}, "at_this_coverage": {"r²SCAN": {"J_m2": 0.0, "percent_of_the_clean_work": 0.1}}, "agreement": "In PBEsol and RPBE it raises the work of this parting, which may not be the easiest. In r²SCAN the value is within 0.05 eV of zero. They span 0.07 eV, or 70% of the largest."}, "with_the_guest_on_the_face_of_the_other_material": "No form there counted, so there's no value, though that parting may be the easier one.", "notes_on_the_results": {"doubts": ["In r²SCAN, on the faces, the cell without the guest is magnetic, which may be an artefact."]}}, "structure": {"about": "The lowest form at the interface, relaxed in r²SCAN, in Å, from the guest outwards. The interface is normal to z.", "cell": [[-2.983, 8.436, 0.0], [-17.896, -4.218, 0.0], [0.043, -0.632, 20.997]], "atoms": "Ru 0.00 0.00 0.00; Ru 1.45 -2.11 0.04; Ru -1.50 -2.09 0.05; Ru 1.48 0.02 -2.13; Ru 1.49 2.12 -0.01; Ru -1.60 0.01 2.06; Ru -1.50 0.02 -2.14; Ru -1.52 2.15 0.00; Ru 1.54 -0.01 2.14; Al 0.00 2.08 2.00; Al -0.02 -2.09 -2.11; Al 2.97 0.01 -0.04; Al -2.99 0.03 -0.09; Al -0.02 2.14 -2.12; Al 0.00 -2.11 2.23; N 0.99 -1.20 3.80; N -0.02 1.61 3.84; Al 2.97 2.13 2.00; Al -0.08 -4.19 -0.04; Al 2.95 -2.10 -2.12; Al -2.99 -2.08 -2.11; Al -3.06 -2.06 2.07; Al 0.02 4.22 -0.12; Al 3.02 -2.13 2.05; Al -3.01 2.17 2.03; Al 2.99 2.14 -2.11; Al 0.00 0.02 -4.24; Al -3.02 2.14 -2.12; N -1.96 -0.60 3.90; N 2.97 1.04 3.61; Ru 1.57 -4.19 1.98; Ru 1.53 4.19 2.05; Ru 4.45 -2.08 0.01; Ru 4.44 0.02 -2.13; Ru -1.53 -4.19 -2.12; Ru -1.50 -2.08 -4.22; Ru 1.48 2.13 -4.21; Ru -4.48 -2.08 0.01; Ru -1.59 -4.17 2.14; Ru 4.47 2.13 0.08; Ru 1.48 -2.08 -4.25; Ru -1.52 2.13 -4.22; Ru 1.49 4.24 -2.14; Ru -4.56 0.04 2.00; Ru -4.49 0.02 -2.15; Ru 4.45 -0.04 2.24; Ru -4.51 2.14 0.02; Ru -1.53 4.25 -2.13; Ti 1.33 0.52 4.84; N -0.98 -3.22 3.82; Al -3.05 -4.21 -0.02; Al 2.98 0.03 -4.27; Al -3.02 0.02 -4.26; Al 3.01 4.26 -0.05; Ti -1.64 1.12 4.89; Ti -0.64 -1.66 4.98; N -2.95 2.19 3.91; N 3.94 -1.73 3.72; N 1.97 3.79 3.90; Ti 0.28 3.34 4.78; N 1.96 -3.91 3.90; Ti 2.30 -2.28 4.94; Al 5.91 0.02 -0.05; Al -0.02 -4.20 -4.25; Al -0.04 4.24 -4.24; Al -6.02 0.03 -0.10; N -3.96 -2.71 3.73; Ti -3.63 -1.03 4.83; N -0.32 0.00 6.18; N -4.97 0.07 3.90; Ru 4.44 -2.09 -4.24; Ti 3.29 2.73 4.88; Ru 4.46 2.14 -4.22; Ru -4.50 -4.19 -2.12; Ru -4.50 -2.08 -4.21; Ru 4.47 4.25 -2.11; Ru -1.48 0.04 -6.35; Ti 4.32 -0.09 4.89; Ti 0.32 -4.48 4.74; Ru -4.51 2.14 -4.23; Ru -4.59 -4.10 2.23; Ru 4.47 4.28 2.15; Ru 1.50 0.05 -6.39; Al 5.89 2.13 2.15; Al 5.93 -2.08 -2.11; Al 5.97 -2.11 2.00; Al 5.93 2.13 -2.10; Al -0.03 2.14 -6.30; Al -6.03 -2.03 1.96; Al 0.02 -2.09 -6.32; Al -3.00 -4.19 -4.25; Al 2.96 4.24 -4.23; Al -6.00 -2.08 -2.12; Al -6.02 2.12 2.00; Ti -2.62 -3.89 4.78; N 2.66 -0.60 6.12; Al -6.00 2.13 -2.10; N 1.65 2.19 6.15; N 0.68 -2.84 6.17; N -1.32 2.80 6.17; Ti -4.63 1.73 4.89; N -2.32 -2.22 6.17; N 5.97 0.55 3.61; N 4.99 3.15 3.79; N -3.31 0.57 6.17; Al -2.98 -2.09 -6.26; Al 5.91 0.02 -4.24; Al 2.99 2.14 -6.30; Al 5.94 4.25 0.02; Al -5.99 -4.18 -0.02; Al -3.01 2.12 -6.33; Al 2.96 -2.09 -6.36; Al -6.02 0.02 -4.25; N -5.85 2.87 3.73; Ti 1.01 -1.12 7.39; Ti 0.04 1.65 7.36; Ti -1.99 -0.53 7.41; Ru 7.40 2.11 0.04; Ti 5.25 -2.91 4.81; Ru 7.45 -2.05 0.02; Ru 7.42 0.03 -2.14; Ru 7.44 -0.05 2.19; Ru -7.49 0.02 2.04; Ru 1.45 4.21 -6.36; Ru -4.51 0.02 -6.36; Ru 4.42 0.04 -6.42; Ru -7.51 0.03 -2.13; Ru -1.48 -4.22 -6.39; Ru -7.51 -2.10 0.00; Ru -1.51 4.21 -6.41; Ru -7.52 2.16 0.05; N 4.63 1.58 6.11; N 3.65 -3.43 6.14; Ti 3.00 1.05 7.34; N -1.32 -5.01 6.13; Ti -5.61 -3.28 4.72; Ti -0.98 -3.36 7.36; N -7.00 -2.16 3.66; Ti -6.64 -0.42 4.81; N 6.91 -2.46 3.69; Ti 6.28 2.14 4.89; Ti -2.97 2.24 7.36; N -5.32 -1.64 6.10; Al 0.05 -0.01 -8.36; N 3.64 4.40 6.11; N 5.63 -1.23 6.08; Al -5.99 -4.19 -4.24; Al 5.95 4.25 -4.24; Ti 3.99 -1.73 7.34; Ti 1.99 3.87 7.36; Ti 1.98 -3.96 7.37; N -5.97 -5.04 3.61; Ti 5.25 4.92 4.77; N -4.31 -4.40 6.06; N 1.34 0.55 8.58; Ti -3.97 -2.77 7.29; Ru -1.51 -2.08 -8.38; Ru 7.42 -2.09 -4.20; N -0.64 -1.70 8.58; Ti 7.28 -0.69 4.85; Ru 7.42 2.14 -4.22; Ru 7.42 4.25 -2.09; Al -2.97 -0.02 -8.30; Ru 7.46 4.22 2.15; Ru -7.49 -4.19 -2.12; Ru 4.44 4.24 -6.35; N -1.65 1.13 8.62; Ru -4.49 -4.19 -6.37; N -7.95 0.75 3.82; Ru -7.48 2.14 -4.22; Ru -7.50 -2.08 -4.22; Ru 1.44 -2.06 -8.49; N -6.30 1.20 6.12; Al 5.91 -2.09 -6.30; Ti -4.98 0.07 7.36; Ru -7.56 -4.11 2.29; Al 5.94 2.15 -6.30; Al 8.93 0.03 -0.04; Al -6.02 -2.09 -6.27; Ru 1.46 2.21 -8.54; Al -5.98 2.13 -6.33; Ru -1.44 2.05 -8.64; Al -9.02 0.02 -0.02; Al 3.01 0.03 -8.50; N 7.95 2.68 3.70; N 2.33 -2.30 8.57; N 0.34 3.35 8.59; Al 8.85 2.17 2.01; N -3.63 -1.06 8.55; Ti -7.63 2.35 4.88; Al 8.90 2.14 -2.11; Al 8.93 -2.08 -2.10; Al -0.02 -4.16 -8.44; Ti 4.95 3.26 7.32; Ti 5.95 0.47 7.32; Al -0.08 4.29 -8.42; Al 8.98 -2.12 2.07; Al -8.98 2.10 2.10; Al -8.98 2.14 -2.09; N 4.32 -0.06 8.54; N 3.31 2.75 8.57; N 6.91 5.53 3.72; N 8.87 -0.16 3.70; Ru -4.44 -2.09 -8.35; N 0.34 -4.51 8.58; Ru 7.40 0.04 -6.33; N -2.66 -3.89 8.53; N 6.62 3.82 6.08; N 7.61 0.98 6.07; Al -2.97 -4.17 -8.34; Ru 4.44 -2.12 -8.50; Al 2.93 4.28 -8.34; Ti -0.34 -0.04 9.82; Ru -4.41 2.05 -8.58; Al 8.92 0.02 -4.23; Ru -7.51 0.02 -6.41; Ti -5.97 2.87 7.33; Ru 4.44 2.21 -8.58; N -4.65 1.70 8.59; Al -8.99 0.03 -4.25; N 0.95 -0.52 -10.05; Ti 2.66 -0.61 9.75; Ti 1.66 2.21 9.80; N -1.99 0.10 -10.01; N -7.30 -3.82 6.03; Ti -8.61 -2.65 4.82; Al 5.94 0.04 -8.34; Ti -6.96 -2.17 7.24; Ti -1.29 2.81 9.83; Al -5.95 0.00 -8.41; N 0.03 2.31 -10.04; Ti 0.67 -2.85 9.88; N -8.31 -1.00 6.07; Ti 6.96 -2.35 7.30; Ti -2.32 -2.27 9.84; N 5.30 -2.87 8.54; N 2.93 1.60 -9.95; Ti -3.35 0.59 9.94; Ti -7.66 -5.50 4.82; N -1.05 -2.81 -10.17; Ru 10.41 -2.05 0.07; Ti -5.98 -4.94 7.29; Ru 7.44 6.35 -4.20; N 8.61 -1.83 6.06; Ru -7.49 -4.20 -6.36; N -5.65 -3.26 8.48; Ru 7.44 4.27 -6.39; Ti -9.63 0.16 4.77; N -6.63 -0.47 8.49; N 2.00 -3.37 -10.06; N 6.29 2.12 8.53; N -3.02 2.98 -9.96; Ti -7.98 0.67 7.29; N 3.91 -1.00 -10.14; Ti 4.63 1.61 9.77; Al 8.89 -2.07 -6.23; Ti -1.32 -5.04 9.77; Ti 7.93 2.64 7.27; Ti 3.70 -3.40 9.88; Al 8.87 2.14 -6.31; Al 5.88 4.29 -8.38; Al -6.00 -4.21 -8.37; Al -8.93 2.14 -6.31; N 5.30 4.96 8.51; N -4.03 -2.13 -10.25; N 7.29 -0.66 8.51; N 1.99 4.61 -10.04; N -9.29 1.82 6.07; N -5.04 0.65 -10.08; Ti -5.33 -1.66 9.82; Ti 5.65 -1.20 9.78; Ru 7.38 -2.03 -8.40; Ru -7.44 -2.05 -8.39; Ti 3.69 4.43 9.84; Ru 7.37 2.18 -8.47; Ru -7.42 2.12 -8.49; Ti 6.96 5.49 7.28; Ti 8.90 -0.13 7.29; Ti -4.33 -4.42 9.77; N 5.94 1.12 -9.95; N -3.15 -4.93 -10.08; N -7.64 2.32 8.53; Ti -6.33 1.19 9.87; N 4.96 3.89 -10.07; Al 8.87 0.08 -8.34; Ti 6.64 3.80 9.71; N -8.64 -2.69 8.47; Al -9.01 0.07 -8.57; Ti 7.61 1.00 9.81; N 6.93 -1.64 -10.25; N -7.02 -1.48 -10.24; N -6.05 -4.25 -10.25; N -7.63 -5.50 8.48; Ti -7.31 -3.82 9.76; Ru 7.33 6.36 -8.34; Ti -8.32 -1.04 9.69; N -9.63 0.14 8.48; N -8.02 1.16 -10.17; Ti 8.66 -1.82 9.87; N 7.92 3.35 -10.14; N 8.92 0.55 -10.19; Ti -9.27 1.79 9.91; N 6.94 6.06 -10.25"}, "run_times": ["relaxations with the learned potential PET-MAD, which propose the guest's sites, 3 runs (128 to 303 atoms): 39 to 1,123 s each on 16 vCPUs (AMD EPYC).", "r²SCAN relaxation, 3 runs (128 atoms): 128 to 185 s each on 8 vCPUs (AMD EPYC).", "r²SCAN single point, with a search for lower electronic states, in the DFT code, 21 runs (128 to 303 atoms): 28 to 233 s each on one H200.", "PBEsol stresses of the perfect crystal, for its lattice, in the DFT code (2 atoms): 5 s on 16 vCPUs (AMD EPYC).", "PBEsol single point, with a search for lower electronic states, in the DFT code (128 atoms): 23 s on one H100.", "PBEsol single point, with a search for lower electronic states, in the DFT code, 5 runs (128 to 303 atoms): 22 to 68 s each on one H200.", "RPBE stresses of the perfect crystal, for its lattice, in the DFT code (2 atoms): 5 s on 16 vCPUs (AMD EPYC).", "RPBE single point, with a search for lower electronic states, in the DFT code, 2 runs (128 atoms): 24 to 27 s each on one H100.", "r²SCAN relaxation, 12 runs (303 atoms): 428 to 972 s each on 16 vCPUs (AMD EPYC, Intel Xeon).", "r²SCAN single point, with a search for lower electronic states, in the DFT code (303 atoms): 1,248 s on 32 vCPUs (AMD EPYC).", "r²SCAN relaxation, 12 runs (303 atoms): 22 to 56 s each on one H200.", "RPBE single point, with a search for lower electronic states, in the DFT code, 4 runs (303 atoms): 39 to 70 s each on one H200."]}